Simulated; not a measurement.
{"formula": "Sr2AgCuSe2F2", "space_group": "P-4m2", "property": "Seebeck coefficient against doping and temperature", "of": {"carriers": "electrons"}, "method": {"name": "Boltzmann equation at a constant relaxation time, on r²SCAN's bands with spin–orbit coupling", "program": "The DFT code and BoltzTraP2 26.3.1", "known_error": "In our only tests with gaps over 1 eV in r²SCAN, on three oxides and TiCoSb, whose gaps reach 2.2 eV, it fell short of all 14 measured coefficients, typically by a third. Our checks add no k-points between the lines that a note describes, so a value can occasionally be off by several times what they show, above all where many bands cross near an edge, as in a supercell."}, "notes": ["Each mass is that of one parabolic band with as many electrons and the same conductivity or Seebeck coefficient.", "The values without an axis are for grains of all orientations side by side.", "While one sign of carrier conducts, the coefficient depends on how the relaxation time changes with energy, and not on its length. The second set of values has scattering in proportion to the density of states, which in doped crystals missed measurements by more, nearly always falling short, and sometimes had the wrong sign.", "The highest power factor is sought among the dopings of 10¹⁷ to 10²¹ per cm³ that give the coefficient the carriers' own sign, and leave the Fermi level within 0.5 eV of the gap.", "Doping only moves the Fermi level in the static crystal's bands, which is crude at 10²¹ per cm³. Phonon drag and polarons are left out, and whether the crystal can be so doped or so heated isn't calculated.", "The remaining notes are on the crystal's structure and ground state.", "r²SCAN puts Cu's and Ag's filled d levels too high, so such a compound's gap is typically 0.6 to 1.1 eV too narrow, and can close."], "caution": "Some of these results are doubtful; see the notes after them.", "values": {"net_doping_per_cm3": [1e+18, 1e+19, 1e+20, 1e+21], "seebeck_coefficient_microvolt_per_K": {"300 K": [-340, -158, -45, null], "600 K": [-432, -240, -88, null], "900 K": [-488, -294, -124, null]}, "seebeck_coefficient_with_scattering_by_density_of_states_microvolt_per_K": {"300 K": [-292, -116, -19, null], "600 K": [-378, -187, -43, null], "900 K": [-428, -234, -68, null]}, "seebeck_coefficient_by_axis_microvolt_per_K": {"a": {"300 K": [-340, -158, -45, null], "600 K": [-432, -240, -89, null], "900 K": [-490, -295, -127, null]}, "c": {"300 K": [-340, -158, -44, null], "600 K": [-432, -240, -84, null], "900 K": [-484, -289, -114, null]}}, "conductivity_over_relaxation_time_1e18_per_ohm_m_s": {"300 K": [0.09, 0.88, 7.3, null], "600 K": [0.083, 0.82, 7.0, null], "900 K": [0.076, 0.75, 6.6, null]}, "conductivity_over_relaxation_time_by_axis_1e18_per_ohm_m_s": {"a": {"300 K": [0.1, 0.98, 8.2, null], "600 K": [0.093, 0.92, 7.9, null], "900 K": [0.086, 0.85, 7.5, null]}, "c": {"300 K": [0.068, 0.66, 5.5, null], "600 K": [0.063, 0.62, 5.2, null], "900 K": [0.057, 0.56, 4.8, null]}}, "undoped_seebeck_coefficient_microvolt_per_K": {"900 K": -536}, "undoped_seebeck_coefficient_with_scattering_by_density_of_states_microvolt_per_K": {"900 K": -819}, "undoped_seebeck_coefficient_by_axis_microvolt_per_K": {"a": {"900 K": -444}, "c": {"900 K": -888}}, "undoped_conductivity_over_relaxation_time_1e18_per_ohm_m_s": {"900 K": 0.00077}, "undoped_conductivity_over_relaxation_time_by_axis_1e18_per_ohm_m_s": {"a": {"900 K": 0.00092}, "c": {"900 K": 0.00048}}, "undoped_carriers_of_each_sign_per_cm3": {"900 K": 8300000000000000.0}, "fermi_level_above_the_conduction_band_bottom_eV": {"300 K": [-0.03, 0.04, 0.23, null], "600 K": [-0.13, 0.0, 0.22, null], "900 K": [-0.25, -0.06, 0.19, null]}, "conductivity_mass_in_electron_masses": {"300 K": [0.31, 0.32, 0.39, null], "600 K": [0.34, 0.35, 0.4, null], "900 K": [0.37, 0.37, 0.43, null]}, "seebeck_mass_in_electron_masses": {"300 K": [0.3, 0.3, 0.33, null], "600 K": [0.31, 0.31, 0.33, null], "900 K": [0.32, 0.32, 0.34, null]}, "highest_power_factor_over_relaxation_time_1e10_W_per_m_K2_s": {"300 K": 2.2, "600 K": 6.0, "900 K": 10}, "doping_at_that_power_factor_per_cm3": {"300 K": 1e+19, "600 K": 4e+19, "900 K": 7e+19}, "seebeck_coefficient_at_that_power_factor_microvolt_per_K": {"300 K": -132, "600 K": -137, "900 K": -146}, "gap_of_these_bands_eV": 1.47}, "structure": {"cell": {"a": 4.11, "c": 9.107}, "sites": [["Ag", "1a", 0, 0, 0], ["Sr", "2g", 0, 0.5, 0.3463], ["Cu", "1b", 0.5, 0.5, 0], ["Se", "2g", 0, 0.5, 0.815], ["F", "1c", 0.5, 0.5, 0.5], ["F", "1d", 0, 0, 0.5]], "relaxed_in": "r²SCAN", "starting_structure": "a calculated one from the Open Quantum Materials Database"}, "ground_state": {"method": "r²SCAN", "program": "dft", "energy_above_hull_meV_per_atom": 29, "magnetic_order": "none"}, "notes_on_the_results": {"notes": ["The bands have a gap of 1.47 eV, against a gap of 1.53 eV without spin–orbit coupling.", "Within 0.3 eV of their bottom, the conduction bands have minima at Γ (one valley).", "The sums count the calculated bands' states within 1.2 eV of the band edges, with BoltzTraP2's limit on the Fermi function's argument (fd._FD_XMAX) set to 60. For the second set, our script finds the mean squared velocity at each energy in bins of 0.005 meV, on up to eight randomly shifted k-meshes.", "BoltzTraP2 interpolated the bands from 491 k-points that symmetry leaves distinct, and misses further points near the edges by about 1 meV. The crystal's lattice planes lie up to 9.1 Å apart, so each k-point near a band edge was put on a line of 16 across the zone, at right angles to those planes. As a check, the sums were repeated with lines of half as many, and with a Fourier series that is smoother from one line to the next, each time with other random shifts. That changes the given tables of Seebeck coefficients and conductivities by 1% or less, with a coefficient's size taken as at least 86 μV/K and at most 500.", "The undoped values hang on the gap, and the coefficient above all on the assumption that electrons and holes have the same relaxation time. At 900 K they hold only for a perfect crystal, since a real one's defects can outnumber so few carriers. At 300 and 600 K so few carriers cross the gap that they aren't given.", "A null Seebeck coefficient at one doping is where the Fermi level would lie over 0.5 eV beyond the gap, which wasn't calculated."]}, "run_times": {"this_property": ["r²SCAN+SOC single point with band energies, 3 runs (8 atoms, 64 k-points): from 11 s (bands at 52 k-points) to 26 s (bands at 66 k-points) on 16 vCPUs, summing to 63 s.", "r²SCAN+SOC single point with band energies, 2 runs (8 atoms, 64 k-points): 1.9 min (bands at 181 k-points) and 4.5 min (bands at 182 k-points) on 4 vCPUs (Intel Xeon).", "BoltzTraP2, band interpolation and Boltzmann transport, 3 runs (8 atoms, 10 bands): from 16 s (491 irreducible k-points) to 18 s (265 irreducible k-points) on 4 vCPUs (AMD EPYC), summing to 52 s.", "BoltzTraP2, band interpolation and search for valleys (8 atoms, 10 bands, 134 irreducible k-points): 3 s on 4 vCPUs (AMD EPYC).", "Together these used 46 vCPU-minutes."]}}